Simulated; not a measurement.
{"step": "H2* → 2 H*", "covered_by": "CH2CHCH2*, 2 in the cell, or 2.0 a nm²", "face": "Rh(111)", "about": "Part of a network of reactions for the thermal atomic layer deposition of Rh on itself. The slab was cut from the crystal at rev-vdW-DF2's lattice (a = 3.811 Å), and is 6.6 Å thick, with its lowest 50% of atoms held. In rev-vdW-DF2's tests of this slab with Cl, CO and an adatom, a finer k-mesh than the energies' moved an energy of adsorption by up to 0.01 eV (0.6%), a wider cell (where the site was the same) by 0.04 eV (2.1%), and more held layers by 0.06 eV (3.0%), where the percentages are of those energies' mean size. The clean slab has no moment in rev-vdW-DF2, but r²SCAN+rVV10 has a magnetic state that is 3 meV an atom lower, which isn't used.", "method": "Plane-wave PAW DFT in our DFT code. rev-vdW-DF2 made the structures and vibrations, from starts that learned potentials proposed, and r²SCAN+rVV10, optB88-vdW and RPBE are single points on those structures. optB88-vdW is close kin to rev-vdW-DF2, so their agreement shows little. RPBE has no dispersion, so it binds large fragments too weakly, to the slab and to each other. A star marks what is adsorbed. Energies are electronic, with no zero-point energy unless they say so. PET-MAD ran with D3 dispersion. The slab is Rh64, with its lowest 32 atoms held, in a cell of 1.01 nm² by 22.5 Å, with a dipole correction. Its k-mesh is 2×2 shifted for structures and 3×3 shifted for energies, which are extrapolated from a Gaussian smearing of 0.2 eV. Each energy had a search for lower electronic states. rev-vdW-DF2's also tested for a magnet, and the other methods have spin only where it found one. In a bond or a structure the slab's atoms are marked (s) and the layer's (l), and z is from the slab's highest atom under the layer alone. Atoms count as bonded within 1.22 times the sum of their covalent radii plus 0.1 Å, and hollows of different stacking aren't told apart. Wavenumbers are with the slab held still, so by the reduced mass the stretch of a bond to one of its atoms is too low, by up to about half where that atom is much the lighter. The layer is held still too, so the stretch of a heavy atom's bond to one of its light atoms can be several times too low. The layer's copies are spectators, and whatever the equation names is added to them. Every structure has that same count, which stay whole on the slab but are arranged anew, and its energy is taken against the layer alone, as its own search arranged it, which needn't be the lowest way. What is added can squeeze the spectators into the rest of a small cell, which can cost more than on a wide face at this coverage. Only a metal atom that is added, bare or in a complex, may bond to spectators, and not if one of its ligands is their like. Any other bond to one counts as another species, and so as another step. Whether such a layer would form, or last at a process's temperature, isn't tested here. Each reactant and product is at its lowest found, in a cell of its own with the whole layer. But H2* was sought by landing the free molecule, so a lower form may lie behind a barrier. A path may pass through such a form, and the values still count from the given one.", "the_layer_alone_in_rev-vdW-DF2": {"copies_by_their_bonds": {"C to 1 Rh (×3)": 2}}, "search": "The learned potential PET-MAD began 18 scans and 40 guesses with the bonds half made, tried tops in 64 further arrangements of the spectators, and refined the lowest. DFT tried 3 of its lowest paths, and a lower one may exist. Moves between sites, of the spectators too, are taken to be faster than the step.", "known_errors": ["Against 15 barriers of small molecules on Ru, Rh, Ir and NiAl, derived from measurements (three are those of functionals that match molecular beams, one of them RPBE), the mean absolute error was 0.41 eV (46% of the mean size) in rev-vdW-DF2, 0.50 (55%) in r²SCAN+rVV10, 0.35 (39%) in optB88-vdW and 0.16 (18%) in RPBE. On average rev-vdW-DF2 put the 7 from the gas 0.56 eV (77%) too low, the 5 splittings on the surface 0.29 eV (31%) too low and the 3 recombinations 0.28 eV (22%) too high. In rev-vdW-DF2, 29 differences between them of over 0.2 eV (0.87 on average) were 58% off, and 86% had the right sign. So rev-vdW-DF2 missed our pass mark (0.2 eV and 25%, with differences under 50% off and 85% right in sign). RPBE met it. Trends between faces are barely tested. No measured case had a halogen, a precursor or a large ligand, or was on Mo or a silicide.", "That check is of clean faces. Among spectators only two values were checked, water's binding among O on Ru and CO's barrier to burning among O on Rh (with 0.44 of a layer, against the measured 0.5), and the mean absolute error was 0.18 eV (20% of the mean size) in rev-vdW-DF2, 0.33 (37%) in r²SCAN+rVV10, 0.18 (21%) in optB88-vdW and 0.27 (30%) in RPBE. These are too few for a pass.", "A lower arrangement may exist. A fragment that is no step's reactant has seldom had such a start.", "Of 161 random states and tops on covered faces, a search twice as long from another seed found one lower by over 0.1 eV for 29 (18%), by 1.12 eV at most, and only a higher one for 25. It found one for 1 of the 2 that had none.", "In 14 random cases with no spin in the narrower cells, VASP's r²SCAN+rVV10 gave the saddles' heights over their two ends within 0.008 eV of this program's on average (1.0% of their mean size), and 0.04 eV at worst."], "outcome": "The top is a saddle that was converged on DFT's forces, with a negative curvature along its mode. DFT relaxations from its two sides gave the structures before and after it. Those could stop at 0.05 eV/Å, so either may be a shelf and no true minimum.", "top_above_the_reactants_eV": {"covered": {"rev-vdW-DF2": 0.01, "r²SCAN+rVV10": 0.0, "optB88-vdW": 0.01, "RPBE": 0.01, "range": "0.01 eV, of values near zero (0.01 eV without RPBE)"}, "clean": {"rev-vdW-DF2": 0.02, "r²SCAN+rVV10": 0.01, "optB88-vdW": 0.04, "RPBE": 0.03}}, "top_above_the_free_molecule_eV": {"covered": {"rev-vdW-DF2": -0.38, "r²SCAN+rVV10": -0.58, "optB88-vdW": -0.3, "RPBE": -0.1, "range": "0.48 eV, 141% of their mean size (0.28 eV without RPBE)", "signs": "agree"}, "clean": {"rev-vdW-DF2": -0.45, "r²SCAN+rVV10": -0.64, "optB88-vdW": -0.35, "RPBE": -0.19}}, "top_above_the_products_eV": {"covered": {"rev-vdW-DF2": 0.64, "r²SCAN+rVV10": 0.69, "optB88-vdW": 0.6, "RPBE": 0.58, "range": "0.11 eV, 18% of their mean size (0.09 eV without RPBE)"}, "clean": {"rev-vdW-DF2": 0.59, "r²SCAN+rVV10": 0.63, "optB88-vdW": 0.57, "RPBE": 0.55}}, "reaction_energy_eV": {"covered": {"rev-vdW-DF2": -0.64, "r²SCAN+rVV10": -0.69, "optB88-vdW": -0.58, "RPBE": -0.58, "range": "0.11 eV, 18% of their mean size (0.11 eV without RPBE)", "signs": "agree"}, "clean": {"rev-vdW-DF2": -0.57, "r²SCAN+rVV10": -0.62, "optB88-vdW": -0.53, "RPBE": -0.53}}, "rise_of_the_top_from_the_clean_face_eV": {"rev-vdW-DF2": 0.06, "r²SCAN+rVV10": 0.06, "optB88-vdW": 0.05, "RPBE": 0.09, "range": "0.04 eV, of values near zero (0.01 eV without RPBE)", "signs": "agree"}, "entrance": "PET-MAD pressed the molecule through the layer onto the slab and lifted it off in several ways, and DFT relaxed only the highest point of the lowest one or two, with the height of its centre held and springs that keep its bonds from stretching far, which can raise it. A point whose layer then moved by over 0.8 Å is passed over, so the easiest way in may be lower. It lay 4.0 Å from the slab, and at -0.06 eV against the free molecule in rev-vdW-DF2. So no clear barrier over the gas was seen, but the potential may hide one further in.", "rates": {"about": "By transition-state theory, at kT/h over the highest in free energy of the top and the two sides, with no tunnelling, diffusion or count of equivalent paths. Where two fragments meet, a constant is per site, and is to be multiplied by both coverages. The adsorbate's atoms vibrate harmonically on a rigid slab, with imaginary modes and those under 50 cm⁻¹ raised to that, which understates the entropy of what is loosely bound. They leave out the layer's own vibrations and the entropy of its arrangements.", "°C": [200, 300, 400], "forward": "In every method its free energy only falls, so it's at the theory's ceiling of kT/h, about 1e13 per s.", "backward": {"rev-vdW-DF2_zero_point_change_to_the_top_eV": -0.04, "rev-vdW-DF2_prefactor_over_the_top_at_300_°C_per_s": "6.7e+13", "log10_rate_constant_per_s": {"rev-vdW-DF2": [6.8, 8.2, 9.2], "r²SCAN+rVV10": [6.2, 7.7, 8.7], "optB88-vdW": [7.4, 8.7, 9.6], "RPBE": [7.5, 8.7, 9.6], "range": [1.3, 1.0, 0.9], "range_without_RPBE": [1.2, 1.0, 0.9]}}, "from_the_gas": {"about": "Of an ideal gas that is trapped at every collision, and then either leaves or takes this step, on 15 sites a nm². It assumes a free way to where the path begins, which may be a ready hole in the layer, so the real chance may be orders of magnitude lower.", "collisions_per_site_and_s_at_10_Pa": [57000.0, 52000.0, 48000.0], "log10_chance_per_collision_if_the_way_in_is_free": {"rev-vdW-DF2": [0.0, 0.0, 0.0], "r²SCAN+rVV10": [0.0, 0.0, 0.0], "optB88-vdW": [0.0, 0.0, 0.0], "RPBE": [-0.5, -0.6, -0.6], "range": [0.5, 0.6, 0.6], "range_without_RPBE": [0.0, 0.0, 0.0]}}}, "in_rev-vdW-DF2": {"apart": {"H2*": "H to 1 Rh (×2)", "H*": "H to 3 Rh"}, "along_the_path": {"before": {"eV_against_the_top_on_the_structures_mesh": -0.01, "parting_H1–H2_Å": 0.97, "bonded": "H to 1 Rh (×2)"}, "top": {"eV_against_the_top_on_the_structures_mesh": 0.0, "parting_H1–H2_Å": 1.09, "bonded": "H to 1 Rh (×2)"}, "after": {"eV_against_the_top_on_the_structures_mesh": -0.65, "parting_H1–H2_Å": 3.16, "bonded": "H to 3 Rh (×2)"}}, "at_the_top": {"bonds_to_the_slab_Å": {"H1–Rh(s)": [1.62], "H2–Rh(s)": [1.62]}, "bader_charge_e": -0.02, "bader_charges_e": {"H1": -0.0, "H2": -0.01}, "work_function_eV": {"the_layer_alone": 4.41, "with_it": 4.34}, "wavenumbers_cm-1": "523i 184 203 329 1933 1954", "to_the_nearest_spectators_Å": ["H2–H(l) 2.60", "H2–H(l) 3.28"], "structure_Å": "H1 0.00 0.00 1.47; H2 0.96 0.52 1.50; Rh(s) 0.49 0.33 -0.04; H(l) -0.08 2.72 2.42; H(l) 3.51 2.40 2.35"}}, "doubts": ["Some of these results are doubtful; see the notes after them."], "notes_on_the_results": {"doubts": ["On PET-MAD 30 of 56 starts of H2* broke up, so it may split where it reaches the slab, as most of those starts put it in a ready hole in the layer. Its state is only the lowest that stayed whole.", "On PET-MAD 30 of 40 starts of H2* on the clean face broke up, so it may split as it lands. Its state is only the lowest that stayed whole."]}, "run_times": ["a search for a fragment's layers with the learned potential PET-MAD (136 atoms): 3,012 s on 16 vCPUs (AMD EPYC).", "anneals by molecular dynamics, and relaxations with a learned potential, and not DFT (80 atoms): 85 s on one shared H100.", "relaxations with a learned potential, and not DFT (80 atoms): 2 s on one shared H100.", "rev-vdW-DF2 relaxation of a slab in our DFT code, 5 runs (80 atoms): 67 to 110 s each on 16 vCPUs (AMD EPYC).", "rev-vdW-DF2 single point on a slab in our DFT code, with a search for lower electronic states, 4 runs (80 to 82 atoms): 34 to 1,005 s each on 16 vCPUs (AMD EPYC, Intel Xeon).", "a search for a fragment's poses with the learned potential PET-MAD (66 atoms): 152 s on 16 vCPUs (AMD EPYC).", "a search for a step's saddles with the learned potential PET-MAD, 2 runs (66 to 82 atoms): 531 to 2,355 s each on 16 vCPUs (AMD EPYC, Intel Xeon).", "a search for a fragment's poses among spectators with the learned potential PET-MAD (82 atoms): 978 s on 16 vCPUs (Intel Xeon).", "rev-vdW-DF2 search for a saddle and its ends in our DFT code, with the learned potential PET-MAD choosing the steps (82 atoms): 1,140 s on 16 vCPUs (Intel Xeon).", "r²SCAN+rVV10 single point on a slab in our DFT code, with a search for lower electronic states, 2 runs (80 to 82 atoms): 176 to 276 s each on 16 vCPUs (AMD EPYC).", "optB88-vdW single point on a slab in our DFT code, with a search for lower electronic states, 2 runs (80 to 82 atoms): 52 to 105 s each on 16 vCPUs (AMD EPYC, Intel Xeon).", "RPBE single point on a slab in our DFT code, with a search for lower electronic states, 2 runs (80 to 82 atoms): 37 to 39 s each on 16 vCPUs (AMD EPYC).", "rev-vdW-DF2 force constants of an adsorbate by finite differences in our DFT code (82 atoms): 133 s on 16 vCPUs (AMD EPYC)."]}